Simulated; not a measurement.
{"formula": "C6H5NO5S", "space_group": "P-1", "property": "electric field gradients and quadrupole couplings", "method": {"name": "r²SCAN+rVV10", "program": "dft", "known_error": "In our tests on 74 crystals, 83 quadrupole couplings of various elements lay typically 10% from the measured ones, and within 25% four times in five, though small ones can be far off."}, "notes": ["The gradients are for atoms at rest. Vzz is the tensor's principal value of largest size. A coupling is the size of eQVzz/h, for the isotope's tabulated quadrupole moment Q (Stone, IAEA, INDC(NDS)-0833, 2021). A site's number counts its element's sites in the structure's order.", "Our tests had no ²H, and no ¹⁴N in a molecule. Where water or a CH₃, NH₃ or NH₄ group turns, a measured coupling is an average, and can be far smaller.", "The remaining notes are on the crystal's structure and ground state.", "In a crystal of molecules, the gap in r²SCAN+rVV10 was typically 35 to 45% narrower than by G₀W₀ in our tests."], "structure": {"cell": {"a": 6.721, "b": 7.773, "c": 8.622, "alpha": 61.34, "beta": 84.53, "gamma": 65.39}, "sites": [["C", "2i", 0.0962, 0.1975, 0.2693], ["C", "2i", 0.0911, 0.471, 0.3218], ["C", "2i", 0.1278, 0.4017, 0.7498], ["C", "2i", 0.1241, 0.6803, 0.8044], ["C", "2i", 0.2359, 0.4801, 0.8103], ["C", "2i", 0.2507, 0.7532, 0.875], ["H", "2i", 0.1892, 0.5174, 0.3732], ["H", "2i", 0.2126, 0.2448, 0.7572], ["H", "2i", 0.2242, 0.879, 0.0282], ["H", "2i", 0.3543, 0.1849, 0.3875], ["H", "2i", 0.4077, 0.3842, 0.8663], ["O", "2i", 0.1201, 0.8184, 0.3775], ["O", "2i", 0.1415, 0.8299, 0.9793], ["O", "2i", 0.3373, 0.9437, 0.1395], ["O", "2i", 0.4365, 0.7318, 0.8425], ["O", "2i", 0.4476, 0.8516, 0.4389], ["N", "2i", 0.1925, 0.2771, 0.3307], ["S", "2i", 0.2664, 0.9248, 0.3104]], "relaxed_in": "r²SCAN+rVV10", "starting_structure": "a measured one from the Crystallography Open Database"}, "values": {"sites": {"C1": {"Vzz_1e21_V_per_m2": -2.3, "asymmetry": 0.75}, "C2": {"Vzz_1e21_V_per_m2": -3.79, "asymmetry": 0.79}, "C3": {"Vzz_1e21_V_per_m2": 3.4, "asymmetry": 0.19}, "C4": {"Vzz_1e21_V_per_m2": 2.27, "asymmetry": 0.36}, "C5": {"Vzz_1e21_V_per_m2": 4.57, "asymmetry": 0.22}, "C6": {"Vzz_1e21_V_per_m2": 3.33, "asymmetry": 0.72}, "H1": {"Vzz_1e21_V_per_m2": 2.72, "asymmetry": 0.04, "isotope": "2H", "quadrupole_coupling_size_MHz": 0.188, "highest_NQR_line_MHz": 0.143}, "H2": {"Vzz_1e21_V_per_m2": 2.84, "asymmetry": 0.04, "isotope": "2H", "quadrupole_coupling_size_MHz": 0.196, "highest_NQR_line_MHz": 0.149}, "H3": {"Vzz_1e21_V_per_m2": 2.61, "asymmetry": 0.1, "isotope": "2H", "quadrupole_coupling_size_MHz": 0.18, "highest_NQR_line_MHz": 0.14}, "H4": {"Vzz_1e21_V_per_m2": 2.94, "asymmetry": 0.14, "isotope": "2H", "quadrupole_coupling_size_MHz": 0.203, "highest_NQR_line_MHz": 0.159}, "H5": {"Vzz_1e21_V_per_m2": 2.85, "asymmetry": 0.03, "isotope": "2H", "quadrupole_coupling_size_MHz": 0.197, "highest_NQR_line_MHz": 0.149}, "O1": {"Vzz_1e21_V_per_m2": 11.8, "asymmetry": 0.28, "isotope": "17O", "quadrupole_coupling_size_MHz": 7.28, "highest_NQR_line_MHz": 2.15}, "O2": {"Vzz_1e21_V_per_m2": 12.9, "asymmetry": 0.16, "isotope": "17O", "quadrupole_coupling_size_MHz": 8.0, "highest_NQR_line_MHz": 2.39}, "O3": {"Vzz_1e21_V_per_m2": 12.3, "asymmetry": 0.25, "isotope": "17O", "quadrupole_coupling_size_MHz": 7.62, "highest_NQR_line_MHz": 2.26}, "O4": {"Vzz_1e21_V_per_m2": -14.7, "asymmetry": 0.05, "isotope": "17O", "quadrupole_coupling_size_MHz": 9.08, "highest_NQR_line_MHz": 2.72}, "O5": {"Vzz_1e21_V_per_m2": 12.1, "asymmetry": 0.28, "isotope": "17O", "quadrupole_coupling_size_MHz": 7.47, "highest_NQR_line_MHz": 2.21}, "N": {"Vzz_1e21_V_per_m2": 2.19, "asymmetry": 0.04, "Vzz_axis": "at 84° to the line to its nearest atom, an H", "isotope": "14N", "quadrupole_coupling_size_MHz": 1.08, "highest_NQR_line_MHz": 0.822}, "S": {"Vzz_1e21_V_per_m2": 3.04, "asymmetry": 0.34, "isotope": "33S", "quadrupole_coupling_size_MHz": 5.11, "highest_NQR_line_MHz": 2.6}}}, "ground_state": {"method": "r²SCAN+rVV10", "program": "dft", "energy_above_hull_meV_per_atom": 213, "magnetic_order": "none"}, "notes_on_the_results": {"notes": ["By Löwdin's projections, N's p orbital along the axis of Vzz holds 1.19 electrons, and the two across it 1.35 each on average. These counts move charge from anions to cations, so they compare only between sites with like neighbours, and to about 0.03 electron. In our tests an imbalance of under 0.2 electron followed the gradient poorly.", "The remaining notes are on the crystal's structure and ground state.", "Its volume ends 5% smaller than in the measured structure from which it began. The calculation leaves out thermal and zero-point expansion."]}, "run_times": {"this_property": ["r²SCAN+rVV10 single point with electric field gradients (36 atoms, 120 k-points): 21 s on 16 vCPUs (AMD EPYC).", "r²SCAN+rVV10 single point (36 atoms, 120 k-points): 29 s on 16 vCPUs (AMD EPYC).", "Together these used 13 vCPU-minutes."]}}